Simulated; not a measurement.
{"formula": "Ac2BrF5", "space_group": "Immm", "property": "effective masses", "method": {"name": "r²SCAN without spin–orbit coupling or phonons, as the bare bands' conductivity masses, averaged over each edge's carriers at 300 K", "program": "The DFT code and BoltzTraP2 26.3.1"}, "notes": ["A carrier's mass is the harmonic mean over directions.", "The distance to the next band is the least at one k-point, among the states within 0.1 eV of the edge.", "Spin–orbit coupling on its heavy atoms can change the masses markedly.", "Coordinates of k are in the reciprocal axes of the conventional cell.", "The remaining notes are on the crystal's structure and ground state.", "The gap of a halide in r²SCAN is typically 25 to 35% too narrow, by our tests."], "caution": "Some of these results are doubtful; see the notes after them.", "values": {"electron_mass_mₑ": 0.45, "electron_masses_by_direction_mₑ": {"along c": 0.39, "along a": 0.41, "along b": 0.6}, "electron_density_of_states_mass_mₑ": 0.45, "effective_density_of_conduction_states_at_300_K_per_cm3": 7.5e+18, "conduction_bottom_at": "Γ", "distance_to_the_next_conduction_band_eV": 1.31, "hole_mass_mₑ": 7.7, "hole_masses_by_direction_mₑ": {"along b": 4.5, "along c": 11, "along a": 14}, "hole_density_of_states_mass_mₑ": 11, "effective_density_of_valence_states_at_300_K_per_cm3": 9.1e+20, "valence_top_at": "near k = (0.35, 0, 0)", "distance_to_the_next_valence_band_eV": 0.08}, "structure": {"cell": {"a": 4.242, "b": 7.495, "c": 10.082}, "sites": [["Ac", "4i", 0, 0, 0.2664], ["Br", "2b", 0, 0.5, 0.5], ["F", "2c", 0.5, 0.5, 0], ["F", "8l", 0, 0.3202, 0.1883]], "relaxed_in": "r²SCAN", "starting_structure": "a calculated one from the Alexandria database"}, "ground_state": {"method": "r²SCAN", "program": "dft", "energy_above_hull_meV_per_atom": 41, "magnetic_order": "none"}, "notes_on_the_results": {"notes": ["With spin–orbit coupling the valence top is at Γ, so the holes' masses may differ from these."], "on_the_method": {"known_error": "We have no test on bands as narrow as its holes', whose masses depend strongly on the functional, and whose real carriers often hop as small polarons, while in our tests the electrons' masses of 12 semiconductors were 8% off HSE06's."}}, "run_times": {"this_property": ["r²SCAN single point with band energies, 4 runs (8 atoms, 72 k-points): from 13 s (bands at 1 k-point) to 27 s (bands at 81 k-points) on 4 vCPUs (Intel Xeon), summing to 79 s.", "r²SCAN single point with band energies, 3 runs (8 atoms, 72 k-points): from 11 s (bands at 210 k-points) to 13 s (bands at 320 k-points) on 16 vCPUs (Intel Xeon), summing to 35 s.", "BoltzTraP2, band interpolation and Boltzmann transport (8 atoms, 4 bands, 347 irreducible k-points): 11 s on 4 vCPUs (AMD EPYC).", "Together these used 15 vCPU-minutes."]}}